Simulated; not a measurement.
{"formula": "Li3BN2", "space_group": "P2_1/c", "property": "point defect", "of": {"defect": "B vacancy"}, "method": {"name": "HSE06 supercell at one k-point, with the atoms held where r²SCAN left them after a search in PBEsol, and corrected for its size", "program": "VASP 6.6.1, with our DFT code for the band gap and the permittivities, and pydefect 0.10.1 for the correction"}, "notes": ["Charges from +3 to −3 were calculated, in a supercell of 96 atoms whose images lie 9.7 Å apart. There, at one mean-value k-point, away from Γ, VASP relaxed 31 defect structures with PBEsol, and then, with r²SCAN, the best at each charge that the defect held. A relaxation stops, often at its first step in the second functional, once it is predicted to gain under 4 meV more in the first or 8 meV in the second, and that gain is counted. One that runs out of steps may have up to 50 meV left. The size correction (after Kumagai and Oba) uses a static permittivity of 7.7 to 11.2 by axis.", "At a charge of −1 or above, the vacancy's holes can bond the anions around it in many ways. So further starting structures brought those anions together, or moved one towards the empty site. The most promising new structures, if any, were also relaxed in r²SCAN, and count where it finds them clearly lower. A still lower one isn't ruled out.", "Each charge's spin was chosen at a k-point that splits degenerate levels, and in PBEsol unless another came close there, so a higher one may be the true one. Only the nearest neighbours are listed, so longer bonds may be left out.", "The remaining notes are on the crystal's structure and ground state.", "The gap in r²SCAN is typically 20 to 30% too narrow, by our tests."], "caution": "Some of these results are doubtful; see the notes after them.", "structure": {"cell": {"a": 5.105, "b": 7.039, "c": 6.722, "beta": 112.85}, "sites": [["Li", "4e", 0.2428, 0.2078, 0.3136], ["Li", "4e", 0.2487, 0.5126, 0.1247], ["Li", "4e", 0.2503, 0.5167, 0.5012], ["B", "4e", 0.2851, 0.6803, 0.8239], ["N", "4e", 0.0652, 0.5618, 0.7813], ["N", "4e", 0.4938, 0.2032, 0.1338]], "relaxed_in": "r²SCAN", "starting_structure": "a calculated one from the Materials Project"}, "values": {"host_band_gap_eV": 4.7, "stable_charges": [3, 2, 1, 0, -1, -3], "transition_levels": [{"charges": "+3/+2", "above_valence_band_eV": 0.34, "below_conduction_band_eV": 4.36}, {"charges": "+2/+1", "above_valence_band_eV": 1.47, "below_conduction_band_eV": 3.23}, {"charges": "+1/0", "above_valence_band_eV": 2.67, "below_conduction_band_eV": 2.04}, {"charges": "0/-1", "above_valence_band_eV": 2.95, "below_conduction_band_eV": 1.75}, {"charges": "-1/-3", "above_valence_band_eV": 3.16, "below_conduction_band_eV": 1.55}]}, "ground_state": {"method": "r²SCAN", "program": "our DFT code", "energy_above_hull_meV_per_atom": 0, "magnetic_order": "none"}, "notes_on_the_results": {"notes": ["VASP then ran HSE06 on seven of the defect's structures and on the perfect cell, with the atoms held. Those are the states that were stable in r²SCAN or might become so, and the hybrid hasn't tested any other charge. The valence-band top is the perfect cell's highest level, moved by r²SCAN's step from its k-point to the true top, and the gap of 4.7 eV is HSE06's by our DFT code.", "As the Fermi level rises through the gap, the defect's charge goes from +3 to +2, then +1, then 0, then −1, then −3. (+3/+2) lies 0.34 eV above the valence-band top and 4.36 eV below the conduction-band bottom. (+2/+1) lies 1.47 eV above the valence-band top and 3.23 eV below the conduction-band bottom. (+1/0) lies 2.67 eV above the valence-band top and 2.04 eV below the conduction-band bottom. (0/−1) lies 2.95 eV above the valence-band top and 1.75 eV below the conduction-band bottom. (−1/−3) lies 3.16 eV above the valence-band top and 1.55 eV below the conduction-band bottom. It takes more than one electron at once (negative U), and there the charge −2 lies 0.54 eV higher.", "Counting from the valence-band top, the study from r²SCAN's energies, in the same gap, has (+3/+2) at 0.34 eV; (+2/+1) at 1.33 eV; (+1/0) at 2.63 eV; (0/−1) at 2.92 eV; (−1/−3) at 3.25 eV.", "At a charge of −3, one Li atom nearby moves 1.2 Å towards the site, and then has 2 N at 1.94 to 2.02 Å, while one other Li atom moves 0.8 Å towards the site. At a charge of −1, one Li atom nearby moves 1.0 Å towards the site, and then has 4 N at 1.97 to 2.29 Å, 2 Li at 2.29 to 2.36 Å and 1 B at 2.40 Å, while one other Li atom moves 0.6 Å towards the site, and two N have formed a bond of 1.68 Å. At a charge of 0, with one unpaired electron and 88% of the atoms' spin on two N, one N atom nearby moves 1.1 Å, into the empty site, and then has 1 N at 1.38 Å. At a charge of +1, with two unpaired electrons and 89% of the atoms' spin on two N, one N atom nearby moves 1.1 Å, into the empty site, and then has 1 N at 1.28 Å. At a charge of +2, with one unpaired electron and 92% of the atoms' spin on two N, one N atom nearby moves 1.2 Å, into the empty site, and then has 1 N at 1.18 Å.", "At a charge of +3, HSE06 leaves a force of 0.9 eV/Å, net of any in the perfect cell, on an atom, so that state might gain up to some tenths of an eV by relaxing.", "In the study in r²SCAN, the last hole at a charge of +3 is bound hardly more deeply, if at all, than one that traps itself in the perfect crystal, which gains perhaps 0.26 eV with its self-interaction avoided. So it may belong or pass to the host, and that charge may not be stable. HSE06 often makes so wide a gap too narrow, by a few tenths of an eV or, in the widest, by over 2 eV, so levels may lie further from one edge or both than is given, and one just inside the true gap may be missed."], "on_the_method": {"known_error": "This sort of defect wasn't checked systematically, but donors' levels deeper than 0.1 eV were 0.3 eV from measured ones on average, and anion vacancies' 0.5 eV."}}, "run_times": {"this_property": ["Our DFT code, r²SCAN single point (24 atoms, 48 k-points): 10 s on 4 vCPUs (Intel Xeon).", "Our DFT code, HSE06 single point with band energies (24 atoms, 24 k-points, bands at 3 k-points): 40 s on 16 vCPUs (AMD EPYC).", "Our DFT code, r²SCAN single point with band energies (24 atoms, 90 k-points, bands at 4 k-points): 18 s on 4 vCPUs (AMD EPYC).", "Our DFT code, r²SCAN DFPT Γ-point phonons, permittivity and Born charges with their ground state (24 atoms, 48 k-points, further k-points of its own for the field's response): 36 s on 16 vCPUs (AMD EPYC).", "pydefect, finite-size charge corrections, 39 runs: 2 to 3 s each on 4 vCPUs, summing to 95 s.", "Its runs, timed or not, include those on the perfect crystal, and the semilocal search for the defect's structures."]}}